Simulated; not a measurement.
{"molecule": "TiCl(NMe2)", "what": "How chloro(dimethylamido)titanium ionises, takes up an electron and breaks into ions, in the gas", "formula": "C2H6ClNTi", "ligands": {"NMe2": "dimethylamido"}, "about": "Each species is calculated as one molecule in vacuum, in its lowest form found. Molecules are chosen to fill series, and some have never been made.", "series": ["The ions of MCl(NMe2), in the gas", "The ions of Ti(NMe2)X, in the gas", "The ions of TiClX, in the gas", "The ions of TiClₙ(NMe2), in the gas", "The ions of TiCl₂₋ₙ(NMe2)ₙ, in the gas", "The ions of TiCl(NMe2)ₙ, in the gas", "Ions by the loss of Cl from MCl(NMe2), in the gas", "Ions by the loss of X from Ti(NMe2)X, in the gas", "Ions by the loss of Cl from TiClX, in the gas", "Ions by the loss of Cl from TiClₙ(NMe2), in the gas", "Ions by the loss of Cl from TiCl(NMe2)ₙ, in the gas", "Ions by the loss of NMe2 from MCl(NMe2), in the gas", "Ions by the loss of NMe2 from Ti(NMe2)X, in the gas", "Ions by the loss of X from TiClX, in the gas", "Ions by the loss of NMe2 from TiClₙ(NMe2), in the gas"], "method": {"program": "PySCF 2.15.1, with density fitting. Our own code converges most of its orbitals, by direct minimisation, moves the atoms, and does some of its sums in a faster order.", "structures": "Relaxed in ωB97X-D3(BJ) and def2-TZVP (def2-SVP on C and H past 12 atoms), with core potentials beyond Kr, and with diffuse s and p functions for an anion. Differences of its forces gave the harmonic vibrations. Hirshfeld's charges and spins rest on spherical, spin-restricted Hartree–Fock atoms in their ground configurations, with fractional fillings.", "search": "A neutral's shapes, conformers and spins were searched with the learned potential OrbMol-v2, and then with DFT. Each ion was relaxed in its likely spins, first in def2-SVP, from the neutral's structure, from forms that the potential proposed and, with up to 8 atoms, from stretched and bent ones. NMe2⁺ also started with a hydrogen moved on to the radical's N, O or S. An ion is given in the lowest form that any start reached, even if its bonds changed. Other isomers weren't searched for, and may lie lower.", "energies": "Differences of single points on those structures, with all electrons and scalar relativity (X2C), in x2c-TZVPPall with diffuse s, p and d functions (on H, x2c-TZVPall with a diffuse s). Each electronic state is the lowest found in ωB97X-D3(BJ), and the other methods start from it. Open shells are unrestricted, and so is a singlet where that was found to lower it. The main method is ωB97M-V, whose VV10 term is added after convergence, and B2GP-PLYP is a double hybrid. Each species has the spin that is lowest in ωB97M-V, unless all three other functionals put another lower. PBE0, and r²SCAN more so, tend to spread a hole or an extra electron too widely, which makes such ions too stable. An anion counts only if it holds its electron, in ωB97M-V and at its own structure, since the energy of one that doesn't depends on the basis.", "CCSD(T)": "On BHandHLYP's determinant of the same state, in x2c-QZVPPall with diffuse s to f functions (on H, x2c-TZVPPall with diffuse s and p). The empty orbitals are cut to the natural ones with fillings over about 10⁻⁴, and MP2 adds the rest. The valence is correlated, with the outer core of groups 1 to 12 and the filled d shell of groups 13 and 14. It isn't extrapolated to a complete basis.", "shared_terms": "Every method's value includes the same spin–orbit shift, from two-component X2C with Boettger's screening, in a split-valence basis, with 30% exact and 70% non-collinear Slater exchange, whose spin part is scaled where a transition metal's spin would otherwise change. In tests that scaling itself lowered a state by up to 0.14 eV (2% of an ionisation energy), and which states had it isn't recorded. The shift can also miss much of a degenerate level's lowering, which matters most in small radicals of heavy metals. Adiabatic values and thresholds are for 0 K, with the same unscaled zero-point energies. Vertical ones have none. An affinity is positive where the anion lies below the neutral.", "neutrals_whose_search_was_refined_in_PBE0-D3(BJ)_in_dft": ["Ti(NMe2)", "TiCl", "NMe2"]}, "checks_against_measurements": ["On 24 measured vertical ionisation energies of transition metals' compounds (d⁰ and d¹⁰ halides and oxides, metallocenes and two carbonyls), ωB97M-V is off by a mean of 0.22 eV (2.3%), which passes the limit of 5% that was set beforehand, as do its trends. It had no case like this one, so this counts as unchecked.", "On 23 measured adiabatic ionisation energies of transition metals' compounds (small oxides, carbonyls, Cp compounds and three monofluorides), ωB97M-V is off by a mean of 0.22 eV (2.9%), which passes the limit of 5% that was set beforehand, as do its trends. It had no case like this one, so this counts as unchecked.", "On 36 measured adiabatic electron affinities of transition metals' compounds (mostly oxides and carbonyls, with only two halides), ωB97M-V is off by a mean of 0.20 eV (9.8%), which passes the limit of 12% that was set beforehand, as do its trends. It had no case like this one, so this counts as unchecked.", "On 14 measured vertical detachment energies (two thirds of them of metal halides' closed-shell anions), ωB97M-V is off by a mean of 0.13 eV (2.7%), but that is too few to judge. It gave no value for 1 more. Its mean signed error is -2.0%, and its largest is 0.22 eV. Its differences between related molecules are 17% off, and 5 of the 5 that are clearly not zero have the right sign. The other methods' mean errors are PBE0-D3(BJ) 11.1% on 14, r²SCAN-D4 15.0% on 14, B2GP-PLYP-D3(BJ) 5.4% on 14, CCSD(T) 1.2% on 14.", "On 16 measured thresholds of dissociative ionisation (of halomethanes, three hydrides and three carbonyls), ωB97M-V is off by a mean of 0.25 eV (2.1%), which passes the limit of 3% that was set beforehand, as do its trends. It had no case like this one, so this counts as unchecked.", "Vertical affinities and the other thresholds have no check of their own."], "check_of_the_search": "120 of these molecules, of up to 25 atoms, were drawn at random and calculated again from other starts, with twice the search. Of 63 main-group ones, 59 kept their ionisation energies and adiabatic affinity within 0.05 eV (about 0.5% of an ionisation energy), and in 1 a value changed by over 0.2 eV or only one search found the ion. Of 57 with a transition metal, 54 kept their ionisation energies and adiabatic affinity within 0.05 eV (about 0.5% of an ionisation energy), and in none a value changed by over 0.2 eV or only one search found the ion.", "check_in_a_second_code": "Psi4 1.11 repeated ωB97M-V's single points for 56 small molecules drawn at random, from its own first guess and with no search for the electronic state. Of 99 adiabatic ionisation energies and affinities, 88 agree within 0.02 eV (about 0.2% of an ionisation energy, or 1% of an affinity), and 9 differ by over 0.1 eV. In 8 of those Psi4's total energies are the higher, as they would be if it stopped in a higher state. The median difference is 0.3 meV. ", "doubts": ["Some of these results are doubtful; see the notes after them."], "ionisation": {"vertical_ionisation_energy": {"eV": {"ωB97M-V": 6.86, "PBE0-D3(BJ)": 6.84, "r²SCAN-D4": 6.82, "B2GP-PLYP-D3(BJ)": 6.81, "CCSD(T)": 6.83}, "agreement": "They agree on its sign, and span 0.05 eV (1% of ωB97M-V's).", "of_which_eV": {"spin–orbit": 0.0}}, "adiabatic_ionisation_energy": {"eV": {"ωB97M-V": 6.69, "PBE0-D3(BJ)": 6.68, "r²SCAN-D4": 6.66, "B2GP-PLYP-D3(BJ)": 6.6, "CCSD(T)": 6.66}, "agreement": "They agree on its sign, and span 0.09 eV (1% of ωB97M-V's).", "of_which_eV": {"zero-point": 0.02, "spin–orbit": 0.0}}, "the_ion's_relaxation_from_the_neutral's_structure_in_ωB97M-V_eV": -0.19, "the_orbital_that_is_emptied_in_ωB97M-V": {"percent_on": {"Ti 3d": 58, "Ti 4s": 35, "beyond the free atoms' filled and partly filled shells": 4}, "rms_radius_Å": 1.5, "without_that_electron_it_is_a": "doublet"}}, "attachment": {"vertical_electron_affinity": {"eV": {"ωB97M-V": 0.62, "PBE0-D3(BJ)": 0.47, "r²SCAN-D4": 0.46, "B2GP-PLYP-D3(BJ)": 0.4, "CCSD(T)": 0.68}, "agreement": "They agree on its sign, and span 0.28 eV (45% of ωB97M-V's).", "of_which_eV": {"spin–orbit": 0.0}}, "adiabatic_electron_affinity": {"eV": {"ωB97M-V": 0.79, "PBE0-D3(BJ)": 0.57, "r²SCAN-D4": 0.53, "B2GP-PLYP-D3(BJ)": 0.54, "CCSD(T)": 0.8}, "agreement": "They agree on its sign, and span 0.27 eV (34% of ωB97M-V's).", "of_which_eV": {"zero-point": 0.04, "spin–orbit": 0.0}}, "anion's_vertical_detachment_energy": {"eV": {"ωB97M-V": 0.82, "PBE0-D3(BJ)": 0.64, "r²SCAN-D4": 0.62, "B2GP-PLYP-D3(BJ)": 0.59, "CCSD(T)": 0.87}, "agreement": "They agree on its sign, and span 0.28 eV (34% of ωB97M-V's).", "of_which_eV": {"spin–orbit": 0.0}}, "the_ion's_relaxation_from_the_neutral's_structure_in_ωB97M-V_eV": -0.13, "the_extra_electron's_orbital_in_the_relaxed_anion_in_ωB97M-V": {"percent_on": {"Ti 4s": 56, "Ti 3d": 33, "beyond the free atoms' filled and partly filled shells": 9}, "rms_radius_Å": 2.3, "without_that_electron_it_is_a": "triplet"}}, "breaking": {"a_threshold_is": "The least energy that an electron has to bring, for two parts at rest in their lowest forms. An ion can appear later than that, since no barrier or rate of breaking is calculated, and attachment happens only at the molecule's resonances, which aren't calculated either. A negative threshold means that the step gives out energy. To break a bond into neutrals or an ion pair, an electron usually has to excite the molecule first, which can take several eV more than the energy given. Only the breaks that are listed were calculated, and another, such as one within a ligand or the loss of H2 or HX, may need less.", "breaks": [{"parts": [{"species": "Ti(NMe2)", "name": "(dimethylamido)titanium", "spins": {"Ti(NMe2)": "quartet", "Ti(NMe2)⁺": "triplet", "Ti(NMe2)⁻": "triplet"}, "in_ωB97M-V_eV": {"adiabatic ionisation energy": 5.81, "adiabatic electron affinity": 0.77}}, {"species": "Cl", "name": "chlorine atom", "spins": {"Cl": "doublet", "Cl⁺": "triplet", "Cl⁻": "singlet"}, "in_ωB97M-V_eV": {"adiabatic ionisation energy": 12.99, "adiabatic electron affinity": 3.59}}], "thresholds": [{"bond dissociation energy at 0 K": "TiCl(NMe2) → Ti(NMe2) + Cl", "eV": {"ωB97M-V": 5.14, "PBE0-D3(BJ)": 5.07, "r²SCAN-D4": 5.18, "B2GP-PLYP-D3(BJ)": 5.17, "CCSD(T)": 5.24}, "agreement": "They agree on its sign, and span 0.17 eV (3% of ωB97M-V's).", "of_which_eV": {"zero-point": -0.05, "spin–orbit": -0.04}}, {"dissociative ionisation": "e⁻ + TiCl(NMe2) → Ti(NMe2)⁺ + Cl + 2 e⁻", "eV": {"ωB97M-V": 10.95, "PBE0-D3(BJ)": 10.97, "r²SCAN-D4": 11.04, "B2GP-PLYP-D3(BJ)": 11.06, "CCSD(T)": 11.15}, "agreement": "They agree on its sign, and span 0.20 eV (2% of ωB97M-V's).", "of_which_eV": {"zero-point": -0.04, "spin–orbit": -0.04}, "dissociation_energy_of_TiCl(NMe2)⁺_into_these_in_ωB97M-V_eV": 4.26}, {"dissociative ionisation": "e⁻ + TiCl(NMe2) → Ti(NMe2) + Cl⁺ + 2 e⁻", "eV": {"ωB97M-V": 18.13, "PBE0-D3(BJ)": 18.05, "r²SCAN-D4": 18.2, "B2GP-PLYP-D3(BJ)": 18.06, "CCSD(T)": 18.14}, "agreement": "They agree on its sign, and span 0.15 eV (1% of ωB97M-V's).", "of_which_eV": {"zero-point": -0.05, "spin–orbit": -0.01}, "dissociation_energy_of_TiCl(NMe2)⁺_into_these_in_ωB97M-V_eV": 11.44}, {"dissociative attachment": "e⁻ + TiCl(NMe2) → Ti(NMe2)⁻ + Cl", "eV": {"ωB97M-V": 4.37, "PBE0-D3(BJ)": 4.51, "r²SCAN-D4": 4.7, "B2GP-PLYP-D3(BJ)": 4.48, "CCSD(T)": 4.37}, "agreement": "They agree on its sign, and span 0.33 eV (8% of ωB97M-V's).", "of_which_eV": {"zero-point": -0.08, "spin–orbit": -0.04}, "dissociation_energy_of_TiCl(NMe2)⁻_into_these_in_ωB97M-V_eV": 5.16}, {"dissociative attachment": "e⁻ + TiCl(NMe2) → Ti(NMe2) + Cl⁻", "eV": {"ωB97M-V": 1.56, "PBE0-D3(BJ)": 1.55, "r²SCAN-D4": 1.61, "B2GP-PLYP-D3(BJ)": 1.66, "CCSD(T)": 1.72}, "agreement": "They agree on its sign, and span 0.17 eV (11% of ωB97M-V's).", "of_which_eV": {"zero-point": -0.05, "spin–orbit": 0.0}, "dissociation_energy_of_TiCl(NMe2)⁻_into_these_in_ωB97M-V_eV": 2.34}, {"ion pair": "e⁻ + TiCl(NMe2) → Ti(NMe2)⁺ + Cl⁻ + e⁻", "eV": {"ωB97M-V": 7.37, "PBE0-D3(BJ)": 7.45, "r²SCAN-D4": 7.47, "B2GP-PLYP-D3(BJ)": 7.55, "CCSD(T)": 7.63}, "agreement": "They agree on its sign, and span 0.26 eV (4% of ωB97M-V's).", "of_which_eV": {"zero-point": -0.04, "spin–orbit": 0.0}}]}, {"parts": [{"species": "TiCl", "name": "titanium monochloride", "spins": {"TiCl": "quartet", "TiCl⁺": "triplet", "TiCl⁻": "triplet"}, "in_ωB97M-V_eV": {"adiabatic ionisation energy": 6.91, "adiabatic electron affinity": 1.16}}, {"species": "NMe2", "name": "dimethylaminyl radical", "spins": {"NMe2": "doublet", "NMe2⁺": "singlet", "NMe2⁻": "singlet"}, "in_ωB97M-V_eV": {"adiabatic ionisation energy, to NMe2⁺ (rearranged)": 5.76, "adiabatic electron affinity": 0.47}, "notes": ["NMe2⁺ has 1 stretched or broken C–H bond (1.97 Å) and 1 new N–H contact at a bonding distance (1.02 Å).", "In the search's def2-SVP, the lowest form with the neutral's bonds is a triplet 3.2 eV higher, which may not be a minimum."]}], "thresholds": [{"bond dissociation energy at 0 K": "TiCl(NMe2) → TiCl + NMe2", "eV": {"ωB97M-V": 3.49, "PBE0-D3(BJ)": 3.47, "r²SCAN-D4": 3.5, "B2GP-PLYP-D3(BJ)": 3.63, "CCSD(T)": 3.83}, "agreement": "They agree on its sign, and span 0.36 eV (10% of ωB97M-V's).", "of_which_eV": {"zero-point": -0.11, "spin–orbit": 0.0}}, {"dissociative ionisation": "e⁻ + TiCl(NMe2) → TiCl⁺ + NMe2 + 2 e⁻", "eV": {"ωB97M-V": 10.41, "PBE0-D3(BJ)": 10.53, "r²SCAN-D4": 10.68, "B2GP-PLYP-D3(BJ)": 10.6, "CCSD(T)": 10.83}, "agreement": "They agree on its sign, and span 0.42 eV (4% of ωB97M-V's).", "of_which_eV": {"zero-point": -0.11, "spin–orbit": 0.0}, "dissociation_energy_of_TiCl(NMe2)⁺_into_these_in_ωB97M-V_eV": 3.72}, {"dissociative ionisation": "e⁻ + TiCl(NMe2) → TiCl + NMe2⁺ (rearranged) + 2 e⁻", "eV": {"ωB97M-V": 9.25, "PBE0-D3(BJ)": 9.36, "r²SCAN-D4": 9.49, "B2GP-PLYP-D3(BJ)": 9.37, "CCSD(T)": 9.56}, "agreement": "They agree on its sign, and span 0.31 eV (3% of ωB97M-V's).", "of_which_eV": {"zero-point": 0.04, "spin–orbit": 0.0}, "dissociation_energy_of_TiCl(NMe2)⁺_into_these_in_ωB97M-V_eV": 2.56}, {"dissociative attachment": "e⁻ + TiCl(NMe2) → TiCl⁻ + NMe2", "eV": {"ωB97M-V": 2.33, "PBE0-D3(BJ)": 2.49, "r²SCAN-D4": 2.62, "B2GP-PLYP-D3(BJ)": 2.5, "CCSD(T)": 2.54}, "agreement": "They agree on its sign, and span 0.29 eV (12% of ωB97M-V's).", "of_which_eV": {"zero-point": -0.12, "spin–orbit": 0.0}, "dissociation_energy_of_TiCl(NMe2)⁻_into_these_in_ωB97M-V_eV": 3.12}, {"dissociative attachment": "e⁻ + TiCl(NMe2) → TiCl + NMe2⁻", "eV": {"ωB97M-V": 3.03, "PBE0-D3(BJ)": 3.07, "r²SCAN-D4": 3.1, "B2GP-PLYP-D3(BJ)": 3.17, "CCSD(T)": 3.32}, "agreement": "They agree on its sign, and span 0.29 eV (10% of ωB97M-V's).", "of_which_eV": {"zero-point": -0.19, "spin–orbit": 0.0}, "dissociation_energy_of_TiCl(NMe2)⁻_into_these_in_ωB97M-V_eV": 3.81}, {"ion pair": "e⁻ + TiCl(NMe2) → TiCl⁻ + NMe2⁺ (rearranged) + e⁻", "eV": {"ωB97M-V": 8.09, "PBE0-D3(BJ)": 8.38, "r²SCAN-D4": 8.61, "B2GP-PLYP-D3(BJ)": 8.23, "CCSD(T)": 8.28}, "agreement": "They agree on its sign, and span 0.52 eV (6% of ωB97M-V's).", "of_which_eV": {"zero-point": 0.03, "spin–orbit": 0.0}}]}], "notes": ["In ωB97M-V the lowest dissociative ionisation here is e⁻ + TiCl(NMe2) → TiCl + NMe2⁺ (rearranged) + 2 e⁻, at 9.25 eV. It's the lowest in the other methods too.", "Of the thresholds given, the lowest whose ion keeps its own bonds is e⁻ + TiCl(NMe2) → TiCl⁺ + NMe2 + 2 e⁻, at 10.41 eV.", "In ωB97M-V the lowest dissociative attachment here is e⁻ + TiCl(NMe2) → Ti(NMe2) + Cl⁻, at 1.56 eV. It's the lowest in the other methods too."]}, "structures": [{"species": "TiCl(NMe2)", "spin": "triplet", "⟨S²⟩_in_ωB97M-V": 2.01, "spins_relaxed": ["singlet", "triplet"], "electronic_energies_of_other_low_spins_over_this_one_eV": {"singlet": {"ωB97M-V": 0.31, "PBE0-D3(BJ)": 0.37, "r²SCAN-D4": 0.39, "B2GP-PLYP-D3(BJ)": 0.4, "note": "This is a mixture of spins (⟨S²⟩ is 0.98 in ωB97M-V), so the pure singlet's gap may differ much. It's probably about twice as large."}}, "starts_relaxed": {"by the learned potential": 50, "by DFT": 2}, "in_ωB97X-D3(BJ)": {"parts": [{"part": "Ti", "count": 1, "Hirshfeld_charge_e": 0.41, "Hirshfeld_spin": 1.91}, {"part": "Cl", "count": 1, "distances_Å": {"Ti–Cl": 2.267}, "Hirshfeld_charge_e": -0.29, "Hirshfeld_spin": 0.02}, {"part": "NMe2", "count": 1, "distances_Å": {"Ti–N": 1.885}, "Hirshfeld_charge_e": -0.11, "Hirshfeld_spin": 0.07}], "angles_degrees": {"Cl–Ti–N": [140]}, "zero_point_energy_eV": 2.257, "atoms_Å": "Ti 0.000 0.000 0.000; Cl -1.897 -0.102 1.238; C 2.007 -0.010 -1.530; N 0.628 -0.401 -1.731; C 0.330 -0.904 -3.047; H 2.717 -0.840 -1.647; H 2.325 0.819 -2.176; H 2.152 0.358 -0.485; H -0.726 -1.174 -3.104; H 0.533 -0.152 -3.823; H 0.925 -1.797 -3.285"}}, {"species": "TiCl(NMe2)⁺", "spin": "doublet", "⟨S²⟩_in_ωB97M-V": 0.76, "spins_relaxed": ["doublet", "quartet"], "starts_relaxed": {"by the learned potential": 24, "by DFT": 3}, "in_ωB97X-D3(BJ)": {"parts": [{"part": "Ti", "count": 1, "Hirshfeld_charge_e": 0.87, "Hirshfeld_spin": 1.03}, {"part": "Cl", "count": 1, "distances_Å": {"Ti–Cl": 2.175}, "Hirshfeld_charge_e": -0.11, "Hirshfeld_spin": 0.01}, {"part": "NMe2", "count": 1, "distances_Å": {"Ti–N": 1.797}, "Hirshfeld_charge_e": 0.24, "Hirshfeld_spin": -0.04}], "angles_degrees": {"Cl–Ti–N": [126]}, "zero_point_energy_eV": 2.279, "atoms_Å": "Ti 0.000 0.000 0.000; Cl -2.044 -0.230 0.706; C 1.995 -0.019 -1.513; N 0.606 -0.445 -1.632; C 0.183 -1.024 -2.899; H 2.694 -0.854 -1.611; H 2.245 0.774 -2.222; H 2.179 0.413 -0.496; H -0.872 -1.289 -2.839; H 0.327 -0.301 -3.707; H 0.768 -1.922 -3.114"}}, {"species": "TiCl(NMe2)⁻", "spin": "doublet", "⟨S²⟩_in_ωB97M-V": 0.81, "spins_relaxed": ["doublet", "quartet"], "electronic_energies_of_other_low_spins_over_this_one_eV": {"quartet": {"ωB97M-V": 0.24, "PBE0-D3(BJ)": -0.01, "r²SCAN-D4": -0.03, "B2GP-PLYP-D3(BJ)": 0.07}}, "starts_relaxed": {"by the learned potential": 40, "by DFT": 4}, "in_ωB97X-D3(BJ)": {"parts": [{"part": "Ti", "count": 1, "Hirshfeld_charge_e": -0.18, "Hirshfeld_spin": 1.04}, {"part": "Cl", "count": 1, "distances_Å": {"Ti–Cl": 2.319}, "Hirshfeld_charge_e": -0.4, "Hirshfeld_spin": 0.0}, {"part": "NMe2", "count": 1, "distances_Å": {"Ti–N": 1.958}, "Hirshfeld_charge_e": -0.42, "Hirshfeld_spin": -0.04}], "angles_degrees": {"Cl–Ti–N": [145]}, "zero_point_energy_eV": 2.216, "atoms_Å": "Ti 0.000 0.000 0.000; Cl 1.934 1.097 0.656; C -2.523 -1.370 -0.405; N -1.647 -0.855 0.623; C -2.188 -1.081 1.934; H -3.519 -0.891 -0.382; H -2.103 -1.192 -1.403; H -2.682 -2.460 -0.309; H -2.335 -2.158 2.144; H -3.174 -0.595 2.068; H -1.514 -0.682 2.697"}}], "notes_on_the_results": {"doubts": ["ωB97M-V is 0.42 eV from CCSD(T) for e⁻ + TiCl(NMe2) → TiCl⁺ + NMe2 + 2 e⁻, so the main value is unsure.", "The methods disagree on the spin of TiCl(NMe2)⁻: the quartet is lower in r²SCAN-D4, by up to 0.03 eV. The relaxed TiCl(NMe2)⁻ is taken as the doublet in every method.", "In the reference determinant of CCSD(T), TiCl(NMe2)⁻ is a mixture of spins (⟨S²⟩ is 1.13, against 0.75 for a pure doublet), which makes CCSD(T) and B2GP-PLYP-D3(BJ) less sure.", "The doublet of Ti(NMe2) lies too close to its quartet to be sure of its spin.", "In B2GP-PLYP-D3(BJ), Ti(NMe2)⁺ slid away from the electronic state that it started in.", "In the reference determinant of CCSD(T), TiCl(NMe2)⁻ at the neutral's structure is a mixture of spins (⟨S²⟩ is 1.15, against 0.75 for a pure doublet), which makes CCSD(T) and B2GP-PLYP-D3(BJ) less sure."]}, "run_times": ["search over shapes, conformers and spins, with the learned potential OrbMol-v2 (11 atoms): 53 s on 4 vCPUs (AMD EPYC).", "ωB97X-D3(BJ) relaxations of a neutral species, with its vibrations, and its single points in four functionals and with spin–orbit coupling, and its ions at that structure, its Hartree–Fock orbitals and its dipole in small fields, in PySCF, 5 runs (1 to 11 atoms): 20 to 2,710 s each on 4 vCPUs (AMD EPYC).", "CCSD(T) in a quadruple-zeta basis, in PySCF, 6 runs (11 atoms): 1,379 to 3,880 s each on 16 vCPUs (AMD EPYC, Intel Xeon).", "search over the ions' shapes, conformers and spins, with the learned potential OrbMol-v2, 3 runs (9 to 11 atoms): 34 to 78 s each on 4 vCPUs (AMD EPYC).", "ωB97X-D3(BJ) relaxations of a cation, with its vibrations, and its single points in four functionals and with spin–orbit coupling, in PySCF, 5 runs (1 to 11 atoms): 14 to 1,402 s each on 4 vCPUs (AMD EPYC, Intel Xeon).", "ωB97X-D3(BJ) relaxations of an anion, with its vibrations, and its single points in four functionals and with spin–orbit coupling, in PySCF, 5 runs (1 to 11 atoms): 13 to 4,080 s each on 4 vCPUs (AMD EPYC).", "CCSD(T) in a quadruple-zeta basis, in PySCF, 6 runs (10 atoms): 525 to 1,164 s each on 8 vCPUs (AMD EPYC, Intel Xeon).", "CCSD(T) in a quadruple-zeta basis, in PySCF, 9 runs (1 to 9 atoms): 6 to 250 s each on 4 vCPUs (AMD EPYC, Intel Xeon)."]}